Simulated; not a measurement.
{"series": "added N, on bare Si(111), with adatoms and rest atoms (2×2)", "what_changes": "the coverage", "about": "These values are gathered from the members' own records, and the series may have further members that aren't given here. A pair of members is compared in the methods that have both. The methods disagree on it if two put it in opposite orders, each by more than any stated margin, and it's otherwise too close to tell if one is within that margin. Signs are counted likewise. A percentage is null where the mean size is within the margin. Agreement between methods doesn't show that they're right.", "quantities": [{"quantity": "the mean energy of 1/2 N₂(g) → N(surface), in eV", "methods_and_checks": ["r²SCAN+rVV10, on the lowest structures that a search on learned potentials and DFT's relaxations found. A mean or a change counts from the starting surface. RPBE, rev-vdW-DF2 and HSE06 are single points on the r²SCAN+rVV10 structures and lattice, and of those only rev-vdW-DF2 has dispersion. The cell keeps the untreated lattice, so a modified layer can be strained. Energies have no zero-point, thermal or spin–orbit terms, and none is a barrier. Against measurements, r²SCAN+rVV10 overbound atoms on metals by a mean 12% of their bonds (28% for halogens), where RPBE erred by 5%, and its shifts of levels were off by 38%. Both missed our marks. No binding energy was checked on a semiconductor."], "members": [{"member": "1.3 per nm², or 1/6 for each (1×1) cell of the unreconstructed face", "note": "Back bonds broken in the cell: 3. Added atoms that lie beneath a neighbour: 1.", "r²SCAN+rVV10": -1.0, "RPBE": -0.41, "rev-vdW-DF2": -0.88, "HSE06": -0.81}, {"member": "2.6 per nm², or 1/3 for each (1×1) cell of the unreconstructed face", "note": "Back bonds broken in the cell: 8. Added atoms that lie beneath a neighbour: 2. Atoms other than H, N, O, S and halogens that lie over 1.2 Å from the starting places that they best match: 1 Si (up to 2.6 Å). New bonds among the surface's own atoms: 1 Si–Si.", "r²SCAN+rVV10": -1.24, "RPBE": -0.66, "rev-vdW-DF2": -1.09, "HSE06": -1.08}, {"member": "3.9 per nm², or 1/2 for each (1×1) cell of the unreconstructed face", "note": "Back bonds broken in the cell: 9. Added atoms that lie beneath a neighbour: 3. Atoms other than H, N, O, S and halogens that lie over 1.2 Å from the starting places that they best match: 2 Si (up to 1.9 Å).", "r²SCAN+rVV10": -1.43, "RPBE": -0.79, "rev-vdW-DF2": -1.21, "HSE06": -1.25}, {"member": "7.8 per nm², or 1 for each (1×1) cell of the unreconstructed face", "note": "Back bonds broken in the cell: 20. Added atoms that lie beneath a neighbour: 3. Atoms other than H, N, O, S and halogens that lie over 1.2 Å from the starting places that they best match: 10 Si (up to 2.0 Å). With so many moved, another matching of the atoms could give far fewer broken and new bonds. New bonds among the surface's own atoms: 1 Si–Si. Its own record lists a doubt.", "r²SCAN+rVV10": -1.5, "RPBE": -0.88, "rev-vdW-DF2": -1.31, "HSE06": -1.32}, {"member": "11.7 per nm², or 3/2 for each (1×1) cell of the unreconstructed face", "note": "Back bonds broken in the cell: 36. Added atoms that lie beneath a neighbour: 6. Atoms other than H, N, O, S and halogens that lie over 1.2 Å from the starting places that they best match: 9 Si (up to 2.1 Å). With so many moved, another matching of the atoms could give far fewer broken and new bonds. New bonds among the surface's own atoms: 6 Si–Si.", "r²SCAN+rVV10": -1.72, "RPBE": -1.06, "rev-vdW-DF2": -1.52, "HSE06": -1.53}, {"member": "15.6 per nm², or 2 for each (1×1) cell of the unreconstructed face", "note": "Back bonds broken in the cell: 42. Added atoms that lie beneath a neighbour: 9. Atoms other than H, N, O, S and halogens that lie over 1.2 Å from the starting places that they best match: 12 Si (up to 2.1 Å; 3 lifted by over 1.5 Å, and at most 1.5). With so many moved, another matching of the atoms could give far fewer broken and new bonds. New bonds among the surface's own atoms: 3 Si–Si.", "r²SCAN+rVV10": -1.74, "RPBE": -1.11, "rev-vdW-DF2": -1.57, "HSE06": -1.56}], "agreement": {"margin": 0.03, "all methods": {"on_each_member's_sign": {"agree": 6, "disagree": 0}, "on_each_pair's_order": {"agree": 14, "disagree": 0, "too_close_to_tell": 1}}, "RPBE against r²SCAN+rVV10": {"on_each_member's_sign": {"agree": 6, "disagree": 0}, "on_each_pair's_order": {"agree": 14, "disagree": 0, "too_close_to_tell": 1}, "mean_difference": 0.62, "mean_absolute_difference_as_percent_of_the_mean_size": 43.1, "mean_absolute_difference_in_changes_between_members_as_percent_of_their_mean_size": 10.7}, "rev-vdW-DF2 against r²SCAN+rVV10": {"on_each_member's_sign": {"agree": 6, "disagree": 0}, "on_each_pair's_order": {"agree": 14, "disagree": 0, "too_close_to_tell": 1}, "mean_difference": 0.175, "mean_absolute_difference_as_percent_of_the_mean_size": 12.2, "mean_absolute_difference_in_changes_between_members_as_percent_of_their_mean_size": 12.9}, "HSE06 against r²SCAN+rVV10": {"on_each_member's_sign": {"agree": 6, "disagree": 0}, "on_each_pair's_order": {"agree": 14, "disagree": 0, "too_close_to_tell": 1}, "mean_difference": 0.18, "mean_absolute_difference_as_percent_of_the_mean_size": 12.5, "mean_absolute_difference_in_changes_between_members_as_percent_of_their_mean_size": 3.5}}}, {"quantity": "the rise of the vacuum level over the slab's inside, in eV", "methods_and_checks": ["r²SCAN+rVV10, on the lowest structures that a search on learned potentials and DFT's relaxations found. A mean or a change counts from the starting surface. RPBE, rev-vdW-DF2 and HSE06 are single points on the r²SCAN+rVV10 structures and lattice, and of those only rev-vdW-DF2 has dispersion. The cell keeps the untreated lattice, so a modified layer can be strained. Energies have no zero-point, thermal or spin–orbit terms, and none is a barrier. Against measurements, r²SCAN+rVV10 overbound atoms on metals by a mean 12% of their bonds (28% for halogens), where RPBE erred by 5%, and its shifts of levels were off by 38%. Both missed our marks. No binding energy was checked on a semiconductor. A rebuilt layer's shift of levels depends on the structure that its search ended in, which all the methods share. In 76 such layers a second search moved it by a mean 22% (0.24 eV) in r²SCAN+rVV10, and by up to 2 eV, with a change of sign. It moved 78 plain overlayers' shifts by a mean 4%, and seven of those by 0.05 to 0.5 eV."], "members": [{"member": "1.3 per nm², or 1/6 for each (1×1) cell of the unreconstructed face", "r²SCAN+rVV10": -0.03, "RPBE": -0.03, "rev-vdW-DF2": -0.03, "HSE06": -0.02}, {"member": "2.6 per nm², or 1/3 for each (1×1) cell of the unreconstructed face", "r²SCAN+rVV10": 0.05, "RPBE": 0.04, "rev-vdW-DF2": 0.05, "HSE06": 0.07}, {"member": "3.9 per nm², or 1/2 for each (1×1) cell of the unreconstructed face", "r²SCAN+rVV10": 0.14, "RPBE": 0.16, "rev-vdW-DF2": 0.19, "HSE06": 0.18}, {"member": "7.8 per nm², or 1 for each (1×1) cell of the unreconstructed face", "note": "Its own record lists a doubt.", "r²SCAN+rVV10": 0.29, "RPBE": 0.27, "rev-vdW-DF2": 0.28, "HSE06": 0.36}, {"member": "11.7 per nm², or 3/2 for each (1×1) cell of the unreconstructed face", "r²SCAN+rVV10": 0.35, "RPBE": 0.32, "rev-vdW-DF2": 0.33, "HSE06": 0.45}, {"member": "15.6 per nm², or 2 for each (1×1) cell of the unreconstructed face", "r²SCAN+rVV10": 0.03, "RPBE": 0.01, "rev-vdW-DF2": 0.03, "HSE06": 0.1}], "agreement": {"margin": 0.03, "all methods": {"on_each_member's_sign": {"agree": 4, "disagree": 0, "too_close_to_tell": 2}, "on_each_pair's_order": {"agree": 14, "disagree": 0, "too_close_to_tell": 1}}, "RPBE against r²SCAN+rVV10": {"on_each_member's_sign": {"agree": 4, "disagree": 0, "too_close_to_tell": 2}, "on_each_pair's_order": {"agree": 14, "disagree": 0, "too_close_to_tell": 1}, "mean_difference": -0.01, "mean_absolute_difference_as_percent_of_the_mean_size": 11.2, "mean_absolute_difference_in_changes_between_members_as_percent_of_their_mean_size": 11.6}, "rev-vdW-DF2 against r²SCAN+rVV10": {"on_each_member's_sign": {"agree": 4, "disagree": 0, "too_close_to_tell": 2}, "on_each_pair's_order": {"agree": 14, "disagree": 0, "too_close_to_tell": 1}, "mean_difference": 0.00333, "mean_absolute_difference_as_percent_of_the_mean_size": 9.0, "mean_absolute_difference_in_changes_between_members_as_percent_of_their_mean_size": 13.7}, "HSE06 against r²SCAN+rVV10": {"on_each_member's_sign": {"agree": 4, "disagree": 0, "too_close_to_tell": 2}, "on_each_pair's_order": {"agree": 14, "disagree": 0, "too_close_to_tell": 1}, "mean_difference": 0.0517, "mean_absolute_difference_as_percent_of_the_mean_size": 34.8, "mean_absolute_difference_in_changes_between_members_as_percent_of_their_mean_size": 22.7}}}, {"quantity": "the energy to take off Si(g), in eV", "methods_and_checks": ["r²SCAN+rVV10. Each value is one local removal from the lowest structure that a search found, with ligands from within 5 Å. What stays behind was only relaxed, so a value is an upper bound, and can jump by several eV between members with the atom that was within reach and how well its hole heals. All the methods share those structures, so their agreement doesn't make such a jump a trend in etching. None has been checked against a measurement. RPBE, rev-vdW-DF2 and HSE06 are single points on the r²SCAN+rVV10 structures and lattice, and of those only rev-vdW-DF2 has dispersion. The cell keeps the untreated lattice, so a modified layer can be strained. Energies have no zero-point, thermal or spin–orbit terms, and none is a barrier."], "members": [{"member": "1.3 per nm², or 1/6 for each (1×1) cell of the unreconstructed face", "note": "Bonds cut: 2 Si–Si and 1 Si–N.", "r²SCAN+rVV10": 5.49, "RPBE": 4.71, "rev-vdW-DF2": 5.2, "HSE06": 5.3}, {"member": "2.6 per nm², or 1/3 for each (1×1) cell of the unreconstructed face", "note": "Bonds cut: 3 Si–Si.", "r²SCAN+rVV10": 5.22, "RPBE": 4.63, "rev-vdW-DF2": 4.97, "HSE06": 5.12}, {"member": "3.9 per nm², or 1/2 for each (1×1) cell of the unreconstructed face", "note": "Bonds cut: 4 Si–Si.", "r²SCAN+rVV10": 6.53, "RPBE": 5.61, "rev-vdW-DF2": 5.97, "HSE06": 6.38}, {"member": "7.8 per nm², or 1 for each (1×1) cell of the unreconstructed face", "note": "Bonds cut: 4 Si–Si. Its own record lists a doubt.", "r²SCAN+rVV10": 4.9, "RPBE": 4.18, "rev-vdW-DF2": 4.56, "HSE06": 4.61}, {"member": "11.7 per nm², or 3/2 for each (1×1) cell of the unreconstructed face", "note": "Bonds cut: 4 Si–Si.", "r²SCAN+rVV10": 6.19, "RPBE": 5.33, "rev-vdW-DF2": 5.71, "HSE06": 6.07}, {"member": "15.6 per nm², or 2 for each (1×1) cell of the unreconstructed face", "note": "Bonds cut: 1 Si–Si and 1 Si–N.", "r²SCAN+rVV10": 4.26, "RPBE": 3.86, "rev-vdW-DF2": 4.26, "HSE06": 4.09}], "agreement": {"margin": 0.03, "all methods": {"on_each_member's_sign": {"agree": 6, "disagree": 0}, "on_each_pair's_order": {"agree": 15, "disagree": 0}}, "RPBE against r²SCAN+rVV10": {"on_each_member's_sign": {"agree": 6, "disagree": 0}, "on_each_pair's_order": {"agree": 15, "disagree": 0}, "mean_difference": -0.712, "mean_absolute_difference_as_percent_of_the_mean_size": 13.1, "mean_absolute_difference_in_changes_between_members_as_percent_of_their_mean_size": 22.4}, "rev-vdW-DF2 against r²SCAN+rVV10": {"on_each_member's_sign": {"agree": 6, "disagree": 0}, "on_each_pair's_order": {"agree": 15, "disagree": 0}, "mean_difference": -0.32, "mean_absolute_difference_as_percent_of_the_mean_size": 5.9, "mean_absolute_difference_in_changes_between_members_as_percent_of_their_mean_size": 22.9}, "HSE06 against r²SCAN+rVV10": {"on_each_member's_sign": {"agree": 6, "disagree": 0}, "on_each_pair's_order": {"agree": 15, "disagree": 0}, "mean_difference": -0.17, "mean_absolute_difference_as_percent_of_the_mean_size": 3.1, "mean_absolute_difference_in_changes_between_members_as_percent_of_their_mean_size": 7.6}}}]}